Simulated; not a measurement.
{"material": "amorphous Al₈₄La₈Si₈ oxide", "family": "amorphous high-κ oxides", "design": {"base": "Al", "second": "La", "second_percent": 8, "third": "Si", "third_percent": 8, "fourth": null, "fourth_percent": 0, "nitrogen": 0}, "nominal_atomic_percent": {"Al": 33.07, "La": 3.15, "O": 60.63, "Si": 3.15}, "method": "The learned potential PET-MAD-S 1.6 cooled 6 melts of about 100 atoms (starting temperature 3100 to 3700 K) at 68 to 82 K/ps, with its pressure corrected to DFT's, to 45% of their starting temperature, and then to 300 K in a few ps. r²SCAN+rVV10 then relaxed each glass's atoms and volume at 0 K. Springs kept the hot anions from pairing. So fast a quench leaves more disorder than a real glass has, and the composition may really crystallise or unmix. VASP then calculated the cells in r²SCAN+rVV10 at one k-point, without spin. A cell counts as relaxed if no force is over 0.15 eV/Å. A learned potential proposes how the ions follow a strain or a field, and directions in which it slides are pinned. That can leave one cell's modulus a fifth too high. The moduli are Voigt's averages, an upper bound. Neighbours are counted within 1.32 times the cation's usual distance to its three nearest anions, and their means are over the cations. The mean bond length averages each kind of bond's median. The formation energy is from the elements' crystals and molecules, whose runs had their own cutoff and k-meshes, with no correction. ε∞ and the Born charges are plain r²SCAN's. The spectrum is VASP's r²SCAN+U, with a U of 3 eV on La's 4f shell, in Dudarev's form. It is of independent electrons on a 2×2×2 mesh, with the empty bands raised by HSE06's shift from r²SCAN+U's levels. Tauc's line is fitted where α is 30,000 to 200,000 per cm, and no gap is given where it ends well below the cells' lowest transitions. The index is at 633 nm, from ε∞ in a finite field, with that spectrum's dispersion.", "check_against_measurements": {"summary": "Against measurements on dense films and bulk glasses of oxides and oxynitrides, this method's mean error, and its root-mean-square error in a change, were: density 1% low and 5% (45 cases); Young's modulus 18% low and 21% (29 cases); index 1% high and 3% (34 cases); dielectric constant κ 3% low and 37% (76 cases); Tauc gap 13% low and 23% (31 cases, and 1 with no value). Over amorphous materials of all sorts, they were 1% high and 2% for 50 bond lengths, and 1% high and 13% for 53 coordination numbers. No formation energy or thermal conductivity was compared. Those cases had no U on La, so the Tauc gap and the index with it haven't been compared with measurements.", "properties": {"density": {"bar": "met", "least_change_taken_as_resolved": "12%"}, "Young's modulus": {"bar": "missed, with an error in a change of 21% (23% among films), against a bar of 11% and 64% for predicting no change", "least_change_taken_as_resolved": "26%"}, "refractive index": {"bar": "missed, with an error in a change of 4.1% among films, against a bar of 3.5% and 19% for predicting no change", "least_change_taken_as_resolved": "7%"}, "dielectric constant κ": {"bar": "missed, with an error in a change of 37% (45% among films), against a bar of 15% and 90% for predicting no change", "least_change_taken_as_resolved": "57%"}, "Tauc gap": {"bar": "missed, with an error in a change of 23%, against a bar of 9% and 39% for predicting no change", "least_change_taken_as_resolved": "26%"}, "mean bond length": {"bar": "missed, with an error in a change of 2.7% among films, against a bar of 2% and 22% for predicting no change", "least_change_taken_as_resolved": "4%"}, "mean coordination number": {"bar": "missed, with an error in a change of 13% (15% among films), against a bar of 10% and 69% for predicting no change", "least_change_taken_as_resolved": "17%"}}}, "density_g_per_cm3": {"mean": 3.466, "standard_error": 0.049, "cells": 6}, "youngs_modulus_gpa": {"mean": 140.985, "standard_error": 5.808, "cells": 6}, "refractive_index": {"mean": 1.708, "standard_error": 0.008, "cells": 4}, "static_dielectric_constant": {"mean": 9.553, "standard_error": 0.26, "cells": 4}, "tauc_gap_ev": {"mean": 6.024, "standard_error": 0.099, "cells": 4}, "mean_coordination": {"mean": 4.749, "standard_error": 0.041, "cells": 6}, "mean_bond_length_angstrom": {"mean": 1.895, "standard_error": 0.004, "cells": 6}, "formation_energy_ev_per_atom": {"mean": -3.249, "standard_error": 0.009, "cells": 6}, "reuss_lower_bound_on_youngs_modulus_gpa": 129.103, "neighbours": {"Al": {"O": {"number": 4.503, "median_distance_angstrom": 1.803}}, "La": {"O": {"number": 8.053, "median_distance_angstrom": 2.555}}, "O": {"Al": {"number": 2.45, "median_distance_angstrom": 1.803}, "La": {"number": 0.423, "median_distance_angstrom": 2.555}, "Si": {"number": 0.21, "median_distance_angstrom": 1.631}}, "Si": {"O": {"number": 4.0, "median_distance_angstrom": 1.631}}}, "spectrum": {"note": "Near and below the gap it includes the defect states that so fast a quench leaves.", "photon_energy_ev": [5.0, 5.5, 6.0, 6.5, 7.0, 7.5, 8.0, 8.5, 9.0], "epsilon_2": [0.0, 0.003, 0.035, 0.116, 0.266, 0.529, 0.953, 1.409, 1.77]}, "notes_on_the_results": {"remarks": ["HSE06's highest filled and lowest empty levels at Γ, which may be a defect's, lie 5.77, 5.53, 5.25, 5.17 eV apart in the cells. It puts the six levels on each side of the gap 1.21 eV further apart, on average, than r²SCAN+U does.", "Tauc's line is fitted to the cells' mean r²SCAN+U spectrum of independent electrons, raised by that much, where α is 30,000 to 200,000 cm⁻¹. α first reaches 10,000 cm⁻¹ at 6.25 eV and 100,000 cm⁻¹ at 7.55 eV.", "The cells' own indices are 1.723, 1.703, 1.718, 1.689, and those cells' mean density is 3.526 g/cm³."]}, "run_times": ["melt and quench on the learned potential PET-MAD-S 1.6 (with VASP's single points, to correct its pressure), 6 runs (99 to 102 atoms): 5,154 to 5,393 s each on 4 vCPUs (AMD EPYC).", "r²SCAN+rVV10 relaxation in VASP, 6 runs (99 to 102 atoms): 224 to 753 s each on 16 vCPUs (AMD EPYC, Intel Xeon).", "r²SCAN response to a field in VASP, 4 runs (99 atoms): 812 to 1,371 s each on 16 vCPUs (AMD EPYC, Intel Xeon).", "r²SCAN+rVV10 force constants in VASP, 4 runs (99 atoms): 388 to 734 s each on 16 vCPUs (AMD EPYC, Intel Xeon).", "r²SCAN+rVV10 elastic constants in VASP, 6 runs (99 to 102 atoms): 629 to 1,100 s each on 16 vCPUs (AMD EPYC, Intel Xeon).", "HSE06 levels in VASP, 4 runs (99 atoms): 94 to 163 s each on 16 vCPUs (AMD EPYC, Intel Xeon).", "r²SCAN+U levels in VASP, 4 runs (99 atoms): 95 to 235 s each on 4 vCPUs (AMD EPYC, Intel Xeon).", "r²SCAN+U optical spectrum in VASP, 4 runs (99 atoms): 474 to 859 s each on 16 vCPUs (AMD EPYC, Intel Xeon)."]}